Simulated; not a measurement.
{"material": "amorphous Ge₂₆S₇₄", "family": "infrared chalcogenide glasses", "design": {"base": "S", "second": "Ge", "second_percent": 26, "third": null, "third_percent": 0, "fourth": null, "fourth_percent": 0}, "nominal_atomic_percent": {"Ge": 26.0, "S": 74.0}, "method": "A learned potential (a NEP) cooled 6 melts of about 100 atoms (starting temperature 1200 K) at 0.7 K/ps, under 0.3 GPa, and another, PET-MAD, annealed them. r²SCAN+rVV10 then relaxed each glass's atoms and volume at 0 K. The melts were cooled under a load, which was chosen to bring six trial glasses near their measured densities. So fast a quench leaves more disorder than a real glass has, and the composition may really crystallise or unmix. VASP then calculated the cells in r²SCAN+rVV10 at one k-point, without spin. A cell counts as relaxed if no force is over 0.15 eV/Å. A learned potential proposes how the ions follow a strain or a field, and directions in which it slides are pinned. That can leave one cell's modulus a fifth too high. The moduli are Voigt's averages, an upper bound. Neighbours are counted within 0.4 Å of the sum of their covalent radii but not across four-membered rings, and their means are over the atoms. The mean bond length averages each kind of bond's median. The formation energy is from the elements' crystals and molecules, whose runs had their own cutoff and k-meshes, with no correction. The electrons' responses are plain r²SCAN's. The spectrum is of independent electrons on a finer mesh, with the empty bands raised by HSE06's shift. Tauc's line is fitted where α is 100,000 to 400,000 per cm. The index is at 1550 nm, from that spectrum alone. The index leaves out the defects' absorption, below the Tauc gap or under 0.25 eV in r²SCAN. A nearly gapless cell's index can be a fifth from the others'.", "check_against_measurements": {"summary": "Against measurements on chalcogenide films and glasses, this method's mean error, and its root-mean-square error in a change, were: density 3% low and 4% (32 cases, and 1 with no value); Young's modulus 14% low and 20% (32 cases); index 7% high and 11% (18 cases); dielectric constant κ 4% high and 24% (8 cases, and 2 with no value); Tauc gap 22% low and 29% (27 cases). Over amorphous materials of all sorts, they were 1% high and 2% for 50 bond lengths, and 1% high and 13% for 53 coordination numbers. Between like materials the Tauc gap did no better than predicting no change. There were too few cases to judge dielectric constant κ. No formation energy or thermal conductivity was compared.", "properties": {"density": {"bar": "met", "least_change_taken_as_resolved": "10%"}, "Young's modulus": {"bar": "missed, with an error in a change of 20%, against a bar of 13% and 44% for predicting no change", "least_change_taken_as_resolved": "22%"}, "refractive index": {"bar": "missed, with an error in a change of 11%, against a bar of 3.5% and 22% for predicting no change", "least_change_taken_as_resolved": "13%"}, "mean bond length": {"bar": "missed, with an error in a change of 2.7% among films, against a bar of 2% and 22% for predicting no change", "least_change_taken_as_resolved": "4%"}, "mean coordination number": {"bar": "missed, with an error in a change of 13% (15% among films), against a bar of 10% and 69% for predicting no change", "least_change_taken_as_resolved": "17%"}}, "failed": {"Tauc gap, between like materials": "an error in a change of 29%, against a bar of 9% and 24% for predicting no change"}}, "remarks": ["Tauc's line is fitted to the cells' mean r²SCAN spectrum of independent electrons, raised by that much, where α is 100,000 to 400,000 cm⁻¹."], "density_g_per_cm3": {"mean": 2.495, "standard_error": 0.023, "cells": 6}, "youngs_modulus_gpa": {"mean": 11.149, "standard_error": 0.745, "cells": 5}, "refractive_index": {"mean": 2.034, "standard_error": 0.023, "cells": 4}, "static_dielectric_constant": {"mean": 5.62, "standard_error": 0.271, "cells": 4}, "tauc_gap_ev": {"mean": 2.281, "standard_error": 0.044, "cells": 4}, "mean_coordination": {"mean": 2.52, "standard_error": 0.0, "cells": 6}, "mean_bond_length_angstrom": {"mean": 2.205, "standard_error": 0.001, "cells": 6}, "formation_energy_ev_per_atom": {"mean": -0.212, "standard_error": 0.004, "cells": 6}, "reuss_lower_bound_on_youngs_modulus_gpa": 7.252, "neighbours": {"Ge": {"S": {"number": 3.994, "median_distance_angstrom": 2.238}}, "S": {"Ge": {"number": 1.403, "median_distance_angstrom": 2.238}, "S": {"number": 0.599, "median_distance_angstrom": 2.053}}}, "spectrum": {"note": "Near and below the gap it includes the defect states that so fast a quench leaves.", "photon_energy_ev": [1.3, 1.8, 2.3, 2.8, 3.3, 3.8, 4.3, 4.8, 5.3], "epsilon_2": [0.0, 0.024, 0.05, 0.148, 0.708, 1.95, 2.985, 3.442, 3.495]}, "notes_on_the_results": {"remarks": ["Cell 6 gave no elastic constants. They came out unstable, which this method's noise can cause.", "HSE06's highest filled and lowest empty levels at Γ, which may be a defect's, lie 2.93, 3.12, 1.62, 2.97 eV apart in the cells. It puts the six levels on each side of the gap 0.75 eV further apart, on average, than r²SCAN does.", "The cells' own indices are 2.009, 1.991, 2.094, 2.041, and those cells' mean density is 2.488 g/cm³."]}, "run_times": ["melt and quench on a learned NEP in LAMMPS, and an anneal on PET-MAD-S 1.6, 6 runs (100 atoms): 730 to 1,422 s each on 4 vCPUs (AMD EPYC, Intel Xeon).", "r²SCAN+rVV10 relaxation in VASP, 6 runs (100 atoms): 271 to 525 s each on 16 vCPUs (AMD EPYC, Intel Xeon).", "r²SCAN response to a field in VASP, 4 runs (100 atoms): 1,043 to 2,487 s each on 16 vCPUs (AMD EPYC, Intel Xeon).", "r²SCAN+rVV10 force constants in VASP, 4 runs (100 atoms): 510 to 823 s each on 16 vCPUs (Intel Xeon).", "r²SCAN+rVV10 elastic constants in VASP, 5 runs (100 atoms): 798 to 1,276 s each on 16 vCPUs (AMD EPYC, Intel Xeon).", "HSE06 levels in VASP, 4 runs (100 atoms): 153 to 191 s each on 16 vCPUs (AMD EPYC, Intel Xeon).", "r²SCAN optical spectrum in VASP, 4 runs (100 atoms): 481 to 1,083 s each on 16 vCPUs (AMD EPYC, Intel Xeon).", "r²SCAN+rVV10 elastic constants in VASP, with no result: 1,301 s on 16 vCPUs (AMD EPYC)."]}